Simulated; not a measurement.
{"material": "bilayer Li₂WS₄", "family": "van der Waals bilayers", "design": {"layer": "Li2WS4"}, "joint": "bilayer Li₂WS₄", "method": "Two layers in vacuum, at 0 K, with their atoms and lattice relaxed in r²SCAN+rVV10 (PAW, 500 eV, and 700 eV for the lattice). They are also pressed up to 1.2 Å closer and relaxed again, and the lower minimum is kept. Stiffnesses are those between the layers' centres of mass, with each plane of atoms free to move as a whole, and that for shear is the mean of two directions. The parted layers keep the joint's lattice. Where a crystal has two unlike gaps that alternate, only one is calculated. Band gaps are found on a k-mesh, where any spin–orbit shift is r²SCAN's, and any shift to HSE06 is interpolated from a mesh that may be coarser. Energies and forces have no spin–orbit coupling or dipole correction. No other stacking, magnetic order or charge-density wave is sought.", "check_against_measurements": {"summary": "Against the shear modes of few-layer graphene, hBN and 18 stacks of chalcogenides, measured by Raman scattering or pump and probe, the mean shear stiffness was 38% off in a change between two of them, and it met the check's bar only without Bi₂Te₃ (Zhao et al., 2014), which had been set aside beforehand. It was too low in every case, and by 26 to 62% in the tellurides, among them MnBi₂Te₄ (Bartram et al., 2022), the only magnet or ternary, and one crystal's softer direction was threefold off (Froehlicher et al., 2017). Against breathing modes the normal stiffness was too low in 17 of 20 crystals, and most of its error is from Bi₂Te₃ and MnBi₂Te₄, whose measurements others contradict. The gap was 0.15 Å wider on average than 26 bulk crystals' (Crystallography Open Database), or 0.08 Å without the four whose outermost atoms are pnictogens. The work of separation missed its bar, and at 0.19 J/m² off in a change did no better than predicting none.", "properties": {"shear stiffness": {"bar": "met", "least_change_taken_as_resolved": "40%"}, "normal stiffness": {"bar": "missed, with an error in a change of 76% on all 20 crystals, against a bar of 28%, and 104% for predicting no change", "least_change_taken_as_resolved": "80%"}, "gap between the layers": {"bar": "missed, with an error in a change of 0.33 Å, against a bar of 0.15, and 0.64 for predicting no change", "least_change_taken_as_resolved": "0.35 Å"}}, "failed": {"work of separation": "an error in a change of 0.19 J/m², against a bar of 0.10 and 0.19 for predicting no change"}}, "start": "The layers began as they lie in a library's structure of the crystal, which a learned potential had relaxed. The library doesn't list that structure as measured. Their gap began at 2.94 Å. Once relaxed, they were pressed 1.2 Å closer and relaxed again, which led to the same energy, within 0.002 J/m².", "spins": "The calculation has no spin polarisation.", "k_mesh": [9, 9], "values": {"normal_stiffness_GPa_per_nm": 31.0, "breathing_mode_per_cm": 33.9, "breathing_mode_share_of_rigid_motion": 1.0, "shear_stiffness_GPa_per_nm": 7.5, "shear_modes_per_cm": [16.7, 16.7], "gap_between_outermost_nuclei_angstrom": 2.783, "nearest_atoms": "S–S", "nearest_distance_angstrom": 3.79, "work_of_separation_J_per_m2": 0.145, "rigid_pull_angstrom_and_J_per_m2": [[-0.3605, 0.0288], [-0.1805, 0.0061], [-0.0005, 0.0], [0.1795, 0.0043], [0.3595, 0.0144], [0.5395, 0.0273], [0.7195, 0.041], [0.8995, 0.0542], [1.0795, 0.0663]], "one_layer_as_it_lies_in_the_joint": {"method": "HSE06 plus r²SCAN's spin–orbit shift", "band_gap_eV": 3.24}, "bilayer": {"method": "HSE06 plus r²SCAN's spin–orbit shift", "band_gap_eV": 3.0}}, "structure_before_relaxing": {"lattice_angstrom": [[6.0698, 0.0, 0.0], [0.0, 6.0698, 0.0], [0.0, 0.0, 22.68]], "symbols": ["Li", "W", "S", "S", "S", "S", "Li", "Li", "W", "S", "S", "S", "S", "Li"], "positions_angstrom": [[0.0, 3.035, 8.615], [0.0, 0.0, 8.615], [4.776, 1.294, 9.868], [1.294, 4.776, 9.868], [1.294, 1.294, 7.362], [4.776, 4.776, 7.362], [3.035, 0.0, 8.615], [0.0, 3.035, 14.065], [0.0, 0.0, 14.065], [4.776, 1.294, 15.318], [1.294, 4.776, 15.318], [1.294, 1.294, 12.812], [4.776, 4.776, 12.812], [3.035, 0.0, 14.065]], "layer": [0, 0, 0, 0, 0, 0, 0, 1, 1, 1, 1, 1, 1, 1]}, "structure": {"lattice_angstrom": [[5.9714, 0.0, 0.0], [0.0, 5.9714, 0.0], [0.0, 0.0, 22.68]], "symbols": ["Li", "W", "S", "S", "S", "S", "Li", "Li", "W", "S", "S", "S", "S", "Li"], "positions_angstrom": [[0.0, 2.986, 8.718], [0.0, 0.0, 8.712], [4.687, 1.284, 9.949], [1.284, 4.687, 9.949], [1.284, 1.284, 7.478], [4.688, 4.688, 7.478], [2.986, 0.0, 8.718], [0.0, 2.986, 13.963], [0.0, 0.0, 13.969], [4.688, 1.284, 15.202], [1.284, 4.688, 15.202], [1.284, 1.284, 12.732], [4.687, 4.687, 12.732], [2.986, 0.0, 13.963]], "layer": [0, 0, 0, 0, 0, 0, 0, 1, 1, 1, 1, 1, 1, 1]}, "run_times": ["r²SCAN+rVV10 relaxation of the lattice in the DFT code, 2 runs (14 atoms): 69 to 153 s each on 16 vCPUs (AMD EPYC).", "r²SCAN+rVV10 relaxation, 3 runs (7 to 14 atoms): 7 to 55 s each on 16 vCPUs (AMD EPYC, Intel Xeon).", "r²SCAN+rVV10 single points, 7 runs (14 atoms): 24 to 456 s each on 16 vCPUs (AMD EPYC, Intel Xeon).", "r²SCAN+rVV10 band edges, 4 runs (7 to 14 atoms): 6 to 14 s each on 16 vCPUs (AMD EPYC, Intel Xeon).", "r²SCAN spin–orbit band edges (7 atoms): 90 s on 16 vCPUs (Intel Xeon).", "HSE06 band edges, 2 runs (7 to 14 atoms): 22 to 28 s each on 16 vCPUs (AMD EPYC).", "r²SCAN spin–orbit band edges (14 atoms): 39 s on 60 vCPUs (Intel Xeon)."]}